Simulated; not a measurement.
{"film": "amorphous GeO₂", "gas": "H₂", "bond": "Ge–O", "reaction": "Ge–O + H₂ → Ge–H + H–O", "method": "Plane-wave PAW DFT in VASP 6.6.1, at Γ, in fixed periodic cells with one molecule and no spin. The learned potential PET-MAD, with D3(BJ), proposed paths from each bond's roomiest sides, chose the bonds that DFT repeats, and chose the optimiser's steps. r²SCAN+rVV10 converged every minimum and saddle on its own forces at 400 eV, and relaxed down both sides of each saddle. Vibrations, and the energies that an outcome or a doubt quotes, are also at those settings. The other energies are single points at those structures, at 600 eV and with harder PAW datasets for most non-metals, in r²SCAN+rVV10, r²SCAN, rev-vdW-DF2 and PBE0-D3(BJ), of which the last three may prefer other structures. The top and the products were also tried as a triplet and with opposed spins, in r²SCAN+rVV10.", "cells": "The film is modelled by 6 periodic cells, with no surface, which were chosen from 11 for a low energy and a wide gap. First the learned potential PET-MAD-S 1.6 quenched them from the melt at a median of about 60 K/ps, with springs to keep hot anions from pairing. r²SCAN, in an earlier build of our DFT code, then aged each by keeping whichever of over 100 local disturbances lowered it, and r²SCAN+rVV10 relaxed it to zero stress. This record uses 3 of them, with their atoms relaxed again in VASP.", "atoms_in_a_cell": {"Ge": 36, "O": 72}, "check_against_measurements": "These reactions missed our check against the literature, which is thin, and covers only H₂O and H₂ at Si–O, Ge–O, Si–Si and Si–N. With zero-point energies, r²SCAN+rVV10's lowest energies of reaction were 0.5 to 1.6 eV under four measured enthalpies, in silica, a sodium silicate and amorphous silicon, with one sign right. That mean error of 1.1 eV, or 530% of their size, misses both our first mark of 35% and the looser 0.3 eV that replaced it. Looking afterwards, we found each measured value between our lowest and typical ones, so these quickly made cells' most strained bonds are probably weaker than those that such measurements see. Only two of three measured orders were right, as H₂ came out harder to free from silicon than from its nitride. Two barriers met their mark of 25% on average, which says little: H₂'s release from silicon was 36% too high, and SiO₂'s typical barrier for H₂O matched a value that a model only extrapolates from the growth of cracks.", "known_errors": "In 14 such reactions of small molecules, all four functionals put the top too low against CCSD(T), by 0.16 to 0.23 eV on average (12 to 18%). So their agreement doesn't bound the error, and a rate may be 10³ to 10⁴ times too high at 25 °C, though tunnelling would raise the true one. Their energies of reaction were 0.03 to 0.05 eV off (4 to 8%). At 26 bonds in films, none of them a sulphide or selenide, our second DFT code agreed in r²SCAN+rVV10 to about 0.01 eV (1 to 2%). So did a 2×2×2 mesh, but for In₂O₃ and silicon's Si–Si, where it was 0.05 to 0.08 eV higher (3 to 13%). The search can miss the molecule's lowest pose near a bond, which leaves a barrier too low. The rest is by the learned potential. In a cell twice as wide, tops moved by 0.05 eV on average (3%) and products by 0.08 eV (13%), mostly down. The choice of random bonds leaves a typical value unsure by about 0.2 eV (11% of a top, and 27% of an energy of reaction), and a lowest value depends on these cells' few most strained bonds. In eight cases of silicon's compounds with no metal, a search with twice the effort moved no lowest or median top or energy of reaction by over 0.07 eV (7% of their mean size).", "definitions": "The molecule H–Y splits across one of the film's bonds M–X, to give M–Y and X–H. Here M is Ge, X is O, and Y is the molecule's other H. H₂ might instead reduce the cations, with both H on O, which wasn't searched, and may end far lower. Energies over the free gas include the strain of making room in a cell of fixed volume, which a surface would spare, and which can outweigh the bonds' own energies in a dense film or for a large molecule. The molecule reacts alone, inside the film. A second molecule, a surface, a charge or a radical can lower the barrier greatly. Other reactions, as where H goes to an atom that isn't bonded to M, weren't searched, and may be easier or end lower. These products too may lie lower once they have moved further apart. The top is the path's highest saddle, and the barrier counts from the lowest minimum found before it, which is usually the intact molecule near the bond or bound to M. Its way through the film to that minimum isn't included, and may be the slower step. The potential also proposed other forms of the molecule and of the products near the path's two ends, and the ways between those and the path weren't followed. The energy of reaction is that of the products' lowest form found. Where the film relaxed lower once the gas was taken away, energies count from that. Rates are for one bond, by harmonic transition-state theory, with no tunnelling or back reaction. Only the molecule, M, X and X's own H vibrate, none more softly than 60 cm⁻¹. A prefactor goes with the barrier as given, and so holds the zero-point term. The rate at 1 bar is the rate once there times the chance that a molecule is there, in equilibrium with an ideal gas, and free energies have each gas at 1 bar. The film needn't last at these temperatures.", "search": "The cells have 432 such bonds. The potential searched 24 at random, and 24 more whose tops or products were their cell's lowest in a quicker look at the rest. At the random ones it found a saddle at 24. Those counts aren't DFT's.", "summary_eV": {"the lowest top over the free gas": {"r²SCAN+rVV10": 1.32, "r²SCAN": 1.41, "rev-vdW-DF2": 1.26, "PBE0-D3(BJ)": 1.36}, "the barrier at the bond with the lowest top": {"r²SCAN+rVV10": 1.42, "r²SCAN": 1.43, "rev-vdW-DF2": 1.36, "PBE0-D3(BJ)": 1.49}, "the lowest energy of reaction": {"r²SCAN+rVV10": -0.76, "r²SCAN": -0.67, "rev-vdW-DF2": -0.77, "PBE0-D3(BJ)": -0.8, "note": "H₂ might instead reduce the cations, with both H on O, which wasn't searched, and may end far lower."}, "a typical top over the free gas": {"r²SCAN+rVV10": 2.0, "r²SCAN": 2.11, "rev-vdW-DF2": 1.98, "PBE0-D3(BJ)": 2.09, "note": "It's over 3 bonds."}, "a typical barrier": {"r²SCAN+rVV10": 2.09, "r²SCAN": 2.1, "rev-vdW-DF2": 2.05, "PBE0-D3(BJ)": 2.19, "note": "It's over 3 bonds."}, "a typical energy of reaction": {"r²SCAN+rVV10": 0.39, "r²SCAN": 0.47, "rev-vdW-DF2": 0.43, "PBE0-D3(BJ)": 0.34, "note": "It's over 3 bonds."}}, "methods_agree_on": {"the sign of the lowest energy of reaction": true, "the sign of a typical energy of reaction": true, "the order of the bonds' tops": true, "the order of their energies of reaction": true}, "bonds": [{"cell": 1, "atoms_M_and_X": [5, 64], "chosen_for": "being typical", "outcome": "The path has one saddle. The products' lowest form is 0.06 eV under the path's own end.", "over_the_free_gas_and_the_bare_film_eV": {"before the top": {"r²SCAN+rVV10": -0.08, "r²SCAN": 0.02, "rev-vdW-DF2": -0.06, "PBE0-D3(BJ)": -0.09}, "top": {"r²SCAN+rVV10": 2.01, "r²SCAN": 2.11, "rev-vdW-DF2": 2.01, "PBE0-D3(BJ)": 2.07}, "products": {"r²SCAN+rVV10": 0.48, "r²SCAN": 0.55, "rev-vdW-DF2": 0.46, "PBE0-D3(BJ)": 0.41}}, "barrier_eV": {"r²SCAN+rVV10": 2.09, "r²SCAN": 2.1, "rev-vdW-DF2": 2.07, "PBE0-D3(BJ)": 2.17}, "r²SCAN+rVV10": {"zero-point_energies_to_add_eV": {"before the top": 0.06, "top": 0.11, "products": 0.24}, "top's_imaginary_wavenumber_with_the_rest_of_the_film_held_per_cm": 1291, "bare_film": {"M's_neighbours_Å": "O 1.76, O 1.76, O 1.76, O 1.77", "X's_neighbours_Å": "Ge 1.76, Ge 1.76", "angles_at_X_from_M_degrees": [126], "distances_Å": {"M–X": 1.76}, "Bader_charges": {"M": 2.48, "X": -1.26}, "gap_at_Γ_eV": {"r²SCAN+rVV10": 3.92, "PBE0-D3(BJ)": 6.01}}, "before the top": {"distances_Å": {"M–X": 1.76, "M–Y": 4.42, "Y–H": 0.75, "X–H": 3.86}, "Bader_charges": {"M": 2.48, "X": -1.26, "Y": 0.0, "H": 0.0}, "Y's_neighbours_Å": "H 0.75", "gap_at_Γ_eV": {"r²SCAN+rVV10": 3.95, "PBE0-D3(BJ)": 6.04}}, "top": {"distances_Å": {"M–X": 1.94, "M–Y": 1.8, "Y–H": 1.09, "X–H": 1.2}, "Bader_charges": {"M": 2.39, "X": -1.22, "Y": -0.39, "H": 0.46}, "gap_at_Γ_eV": {"r²SCAN+rVV10": 3.08, "PBE0-D3(BJ)": 4.92}}, "products": {"distances_Å": {"M–X": 3.58, "M–Y": 1.5, "Y–H": 2.03, "X–H": 0.97}, "Bader_charges": {"M": 2.14, "X": -1.23, "Y": -0.26, "H": 0.65}, "Y's_neighbours_Å": "Ge 1.50", "gap_at_Γ_eV": {"r²SCAN+rVV10": 3.73, "PBE0-D3(BJ)": 5.73}}, "atoms_about_M_at_the_top_Å": "Ge(M) 0.00 0.00 0.00; O -1.21 -0.87 0.98; O 1.22 1.18 0.54; H(Y) -1.22 1.32 -0.07; O 1.18 -1.32 -0.33; H(H) -1.27 0.95 -1.09; O(X) -0.70 0.18 -1.81; O -1.00 -2.71 -1.30; Ge 0.21 1.09 -3.06; O 1.23 2.20 -2.19; O 1.15 0.05 -4.07; O -3.23 2.40 -1.49; O -1.80 4.02 0.32; O -1.02 1.89 -4.02", "rates": {"25 °C": {"log10_prefactor_per_s": 10.7, "log10_rate_once_there_per_s": -24.6, "log10_rate_at_1_bar_per_s": -28.2, "its_range_over_the_methods": [-30.0, -28.2], "free_energy_of_reaction_eV": 1.02}, "400 °C": {"log10_prefactor_per_s": 10.5, "log10_rate_once_there_per_s": -5.1, "log10_rate_at_1_bar_per_s": -8.9, "its_range_over_the_methods": [-9.7, -8.9], "free_energy_of_reaction_eV": 1.47}, "900 °C": {"log10_prefactor_per_s": 10.3, "log10_rate_once_there_per_s": 1.3, "log10_rate_at_1_bar_per_s": -2.3, "its_range_over_the_methods": [-2.8, -2.3], "free_energy_of_reaction_eV": 2.08}}}}, {"cell": 2, "atoms_M_and_X": [21, 87], "chosen_for": "a low top", "outcome": "The path has one saddle.", "over_the_free_gas_and_the_bare_film_eV": {"before the top": {"r²SCAN+rVV10": -0.1, "r²SCAN": -0.02, "rev-vdW-DF2": -0.1, "PBE0-D3(BJ)": -0.13}, "top": {"r²SCAN+rVV10": 1.32, "r²SCAN": 1.41, "rev-vdW-DF2": 1.26, "PBE0-D3(BJ)": 1.36}, "products": {"r²SCAN+rVV10": -0.15, "r²SCAN": -0.07, "rev-vdW-DF2": -0.25, "PBE0-D3(BJ)": -0.22}}, "barrier_eV": {"r²SCAN+rVV10": 1.42, "r²SCAN": 1.43, "rev-vdW-DF2": 1.36, "PBE0-D3(BJ)": 1.49}, "r²SCAN+rVV10": {"zero-point_energies_to_add_eV": {"before the top": 0.04, "top": 0.09, "products": 0.23}, "top's_imaginary_wavenumber_with_the_rest_of_the_film_held_per_cm": 1296, "bare_film": {"M's_neighbours_Å": "O 1.75, O 1.76, O 1.77, O 1.77", "X's_neighbours_Å": "Ge 1.76, Ge 1.77", "angles_at_X_from_M_degrees": [116], "distances_Å": {"M–X": 1.77}, "Bader_charges": {"M": 2.47, "X": -1.22}, "gap_at_Γ_eV": {"r²SCAN+rVV10": 3.8, "PBE0-D3(BJ)": 5.89}}, "before the top": {"distances_Å": {"M–X": 1.77, "M–Y": 3.28, "Y–H": 0.75, "X–H": 3.05}, "Bader_charges": {"M": 2.47, "X": -1.22, "Y": 0.02, "H": -0.01}, "Y's_neighbours_Å": "H 0.75", "gap_at_Γ_eV": {"r²SCAN+rVV10": 3.83, "PBE0-D3(BJ)": 5.92}}, "top": {"distances_Å": {"M–X": 1.96, "M–Y": 1.77, "Y–H": 1.02, "X–H": 1.25}, "Bader_charges": {"M": 2.39, "X": -1.21, "Y": -0.32, "H": 0.44}, "gap_at_Γ_eV": {"r²SCAN+rVV10": 3.75, "PBE0-D3(BJ)": 5.7}}, "products": {"distances_Å": {"M–X": 2.99, "M–Y": 1.5, "Y–H": 3.03, "X–H": 0.97}, "Bader_charges": {"M": 2.17, "X": -1.23, "Y": -0.2, "H": 0.64}, "Y's_neighbours_Å": "Ge 1.50", "gap_at_Γ_eV": {"r²SCAN+rVV10": 3.73, "PBE0-D3(BJ)": 5.79}}, "atoms_about_M_at_the_top_Å": "Ge(M) 0.00 0.00 0.00; O -1.48 0.89 0.34; H(Y) -0.84 -1.55 0.09; O 1.09 -0.46 1.35; O 0.93 1.40 -0.64; H(H) -0.82 -1.44 -0.93; O(X) -0.30 -0.72 -1.80; Ge 2.72 -0.78 0.74; O 2.27 -1.74 -0.68; Ge -0.88 0.26 -3.16; O -0.12 1.84 -3.12; O -1.05 -2.77 2.64; O -2.65 0.39 -3.01; O -0.31 -0.31 -4.70", "rates": {"25 °C": {"log10_prefactor_per_s": 10.2, "log10_rate_once_there_per_s": -13.8, "log10_rate_at_1_bar_per_s": -16.3, "its_range_over_the_methods": [-17.8, -15.2], "free_energy_of_reaction_eV": 0.36}, "400 °C": {"log10_prefactor_per_s": 10.0, "log10_rate_once_there_per_s": -0.7, "log10_rate_at_1_bar_per_s": -3.5, "its_range_over_the_methods": [-4.2, -3.1], "free_energy_of_reaction_eV": 0.8}, "900 °C": {"log10_prefactor_per_s": 9.8, "log10_rate_once_there_per_s": 3.7, "log10_rate_at_1_bar_per_s": 0.9, "its_range_over_the_methods": [0.5, 1.1], "free_energy_of_reaction_eV": 1.38}}}}, {"cell": 2, "atoms_M_and_X": [28, 40], "chosen_for": "being typical", "outcome": "The path has one saddle.", "over_the_free_gas_and_the_bare_film_eV": {"before the top": {"r²SCAN+rVV10": -0.08, "r²SCAN": 0.0, "rev-vdW-DF2": -0.09, "PBE0-D3(BJ)": -0.1}, "top": {"r²SCAN+rVV10": 1.94, "r²SCAN": 2.04, "rev-vdW-DF2": 1.92, "PBE0-D3(BJ)": 2.03}, "products": {"r²SCAN+rVV10": 0.42, "r²SCAN": 0.51, "rev-vdW-DF2": 0.45, "PBE0-D3(BJ)": 0.42}}, "barrier_eV": {"r²SCAN+rVV10": 2.02, "r²SCAN": 2.04, "rev-vdW-DF2": 2.01, "PBE0-D3(BJ)": 2.13}, "r²SCAN+rVV10": {"zero-point_energies_to_add_eV": {"before the top": 0.04, "top": 0.09, "products": 0.24}, "top's_imaginary_wavenumber_with_the_rest_of_the_film_held_per_cm": 1247, "bare_film": {"M's_neighbours_Å": "O 1.75, O 1.75, O 1.75, O 1.76", "X's_neighbours_Å": "Ge 1.75, Ge 1.75", "angles_at_X_from_M_degrees": [132], "distances_Å": {"M–X": 1.75}, "Bader_charges": {"M": 2.5, "X": -1.26}, "gap_at_Γ_eV": {"r²SCAN+rVV10": 3.8, "PBE0-D3(BJ)": 5.89}}, "before the top": {"distances_Å": {"M–X": 1.75, "M–Y": 4.67, "Y–H": 0.74, "X–H": 4.22}, "Bader_charges": {"M": 2.5, "X": -1.26, "Y": -0.01, "H": 0.01}, "Y's_neighbours_Å": "H 0.74", "gap_at_Γ_eV": {"r²SCAN+rVV10": 3.8, "PBE0-D3(BJ)": 5.89}}, "top": {"distances_Å": {"M–X": 1.9, "M–Y": 1.82, "Y–H": 1.01, "X–H": 1.24}, "Bader_charges": {"M": 2.42, "X": -1.25, "Y": -0.38, "H": 0.47}, "gap_at_Γ_eV": {"r²SCAN+rVV10": 3.31, "PBE0-D3(BJ)": 5.16}}, "products": {"distances_Å": {"M–X": 2.33, "M–Y": 1.52, "Y–H": 2.22, "X–H": 0.99}, "Bader_charges": {"M": 2.22, "X": -1.31, "Y": -0.27, "H": 0.68}, "Y's_neighbours_Å": "Ge 1.52", "gap_at_Γ_eV": {"r²SCAN+rVV10": 3.5, "PBE0-D3(BJ)": 5.48}}, "atoms_about_M_at_the_top_Å": "Ge(M) 0.00 0.00 0.00; O -1.60 0.50 -0.54; O 0.31 0.99 1.43; O -0.50 -1.63 0.49; H(Y) 1.60 -0.82 -0.25; O(X) 1.04 0.84 -1.36; H(H) 1.74 -0.10 -0.93; Ge 0.46 -2.38 1.74; O 1.70 -1.23 2.36; O -0.89 -0.31 -3.12; Ge 1.07 2.36 -2.27; O 3.28 0.84 1.32; O 0.01 3.45 -1.41; O 3.69 -0.12 -1.24; Ge 4.11 -0.46 0.46; O 0.42 2.13 -3.88; O 3.92 -2.19 0.69; O 2.72 2.92 -2.18", "rates": {"25 °C": {"log10_prefactor_per_s": 10.2, "log10_rate_once_there_per_s": -24.0, "log10_rate_at_1_bar_per_s": -26.7, "its_range_over_the_methods": [-28.4, -26.4], "free_energy_of_reaction_eV": 0.97}, "400 °C": {"log10_prefactor_per_s": 9.9, "log10_rate_once_there_per_s": -5.2, "log10_rate_at_1_bar_per_s": -8.2, "its_range_over_the_methods": [-8.9, -8.0], "free_energy_of_reaction_eV": 1.45}, "900 °C": {"log10_prefactor_per_s": 9.7, "log10_rate_once_there_per_s": 1.0, "log10_rate_at_1_bar_per_s": -1.8, "its_range_over_the_methods": [-2.3, -1.8], "free_energy_of_reaction_eV": 2.1}}}}, {"cell": 2, "atoms_M_and_X": [30, 91], "chosen_for": "being typical", "outcome": "The path has one saddle.", "over_the_free_gas_and_the_bare_film_eV": {"before the top": {"r²SCAN+rVV10": -0.09, "r²SCAN": 0.0, "rev-vdW-DF2": -0.06, "PBE0-D3(BJ)": -0.1}, "top": {"r²SCAN+rVV10": 2.06, "r²SCAN": 2.17, "rev-vdW-DF2": 2.02, "PBE0-D3(BJ)": 2.17}, "products": {"r²SCAN+rVV10": 0.28, "r²SCAN": 0.37, "rev-vdW-DF2": 0.36, "PBE0-D3(BJ)": 0.18}}, "barrier_eV": {"r²SCAN+rVV10": 2.15, "r²SCAN": 2.17, "rev-vdW-DF2": 2.08, "PBE0-D3(BJ)": 2.27}, "r²SCAN+rVV10": {"zero-point_energies_to_add_eV": {"before the top": 0.07, "top": 0.1, "products": 0.25}, "top's_imaginary_wavenumber_with_the_rest_of_the_film_held_per_cm": 1328, "bare_film": {"M's_neighbours_Å": "O 1.74, O 1.75, O 1.75, O 1.76", "X's_neighbours_Å": "Ge 1.74, Ge 1.75", "angles_at_X_from_M_degrees": [126], "distances_Å": {"M–X": 1.74}, "Bader_charges": {"M": 2.5, "X": -1.25}, "gap_at_Γ_eV": {"r²SCAN+rVV10": 3.8, "PBE0-D3(BJ)": 5.89}}, "before the top": {"distances_Å": {"M–X": 1.75, "M–Y": 3.7, "Y–H": 0.75, "X–H": 2.67}, "Bader_charges": {"M": 2.5, "X": -1.25, "Y": -0.01, "H": 0.01}, "Y's_neighbours_Å": "H 0.75", "gap_at_Γ_eV": {"r²SCAN+rVV10": 3.83, "PBE0-D3(BJ)": 5.92}}, "top": {"distances_Å": {"M–X": 1.92, "M–Y": 1.79, "Y–H": 1.03, "X–H": 1.22}, "Bader_charges": {"M": 2.41, "X": -1.22, "Y": -0.34, "H": 0.45}, "gap_at_Γ_eV": {"r²SCAN+rVV10": 3.16, "PBE0-D3(BJ)": 5.01}}, "products": {"distances_Å": {"M–X": 2.65, "M–Y": 1.5, "Y–H": 3.31, "X–H": 0.98}, "Bader_charges": {"M": 2.23, "X": -1.26, "Y": -0.31, "H": 0.66}, "Y's_neighbours_Å": "Ge 1.50", "gap_at_Γ_eV": {"r²SCAN+rVV10": 3.75, "PBE0-D3(BJ)": 5.77}}, "atoms_about_M_at_the_top_Å": "Ge(M) 0.00 0.00 0.00; O -0.42 1.65 -0.48; O 1.78 0.20 0.05; O -0.25 -1.18 -1.32; H(Y) -1.61 -0.60 0.52; H(H) -1.14 -0.53 1.44; O(X) -0.07 -0.17 1.91; O 0.29 -2.78 0.81; Ge -0.04 1.05 3.21; O -3.09 1.24 0.84; O 0.74 2.52 2.63; O -1.78 1.27 3.48; O 0.84 0.42 4.56", "rates": {"25 °C": {"log10_prefactor_per_s": 11.3, "log10_rate_once_there_per_s": -25.0, "log10_rate_at_1_bar_per_s": -28.9, "its_range_over_the_methods": [-30.8, -28.3], "free_energy_of_reaction_eV": 0.83}, "400 °C": {"log10_prefactor_per_s": 11.1, "log10_rate_once_there_per_s": -5.0, "log10_rate_at_1_bar_per_s": -9.2, "its_range_over_the_methods": [-10.0, -8.9], "free_energy_of_reaction_eV": 1.3}, "900 °C": {"log10_prefactor_per_s": 10.9, "log10_rate_once_there_per_s": 1.6, "log10_rate_at_1_bar_per_s": -2.4, "its_range_over_the_methods": [-2.9, -2.3], "free_energy_of_reaction_eV": 1.94}}}}, {"cell": 3, "atoms_M_and_X": [15, 81], "chosen_for": "a low top and low products", "outcome": "The path has one saddle.", "over_the_free_gas_and_the_bare_film_eV": {"before the top": {"r²SCAN+rVV10": 0.17, "r²SCAN": 0.28, "rev-vdW-DF2": 0.21, "PBE0-D3(BJ)": 0.19}, "top": {"r²SCAN+rVV10": 1.33, "r²SCAN": 1.44, "rev-vdW-DF2": 1.27, "PBE0-D3(BJ)": 1.44}, "products": {"r²SCAN+rVV10": -0.76, "r²SCAN": -0.67, "rev-vdW-DF2": -0.77, "PBE0-D3(BJ)": -0.8}}, "barrier_eV": {"r²SCAN+rVV10": 1.15, "r²SCAN": 1.16, "rev-vdW-DF2": 1.06, "PBE0-D3(BJ)": 1.26}, "r²SCAN+rVV10": {"zero-point_energies_to_add_eV": {"before the top": 0.13, "top": 0.11, "products": 0.25}, "top's_imaginary_wavenumber_with_the_rest_of_the_film_held_per_cm": 1322, "bare_film": {"M's_neighbours_Å": "O 1.75, O 1.75, O 1.76, O 1.77", "X's_neighbours_Å": "Ge 1.77, Ge 1.78", "angles_at_X_from_M_degrees": [114], "distances_Å": {"M–X": 1.77}, "Bader_charges": {"M": 2.5, "X": -1.21}, "gap_at_Γ_eV": {"r²SCAN+rVV10": 3.62, "PBE0-D3(BJ)": 5.71}}, "before the top": {"distances_Å": {"M–X": 1.78, "M–Y": 2.86, "Y–H": 0.75, "X–H": 2.38}, "Bader_charges": {"M": 2.5, "X": -1.2, "Y": 0.03, "H": -0.03}, "Y's_neighbours_Å": "H 0.75", "gap_at_Γ_eV": {"r²SCAN+rVV10": 3.66, "PBE0-D3(BJ)": 5.74}}, "top": {"distances_Å": {"M–X": 1.98, "M–Y": 1.78, "Y–H": 0.98, "X–H": 1.3}, "Bader_charges": {"M": 2.42, "X": -1.18, "Y": -0.3, "H": 0.39}, "gap_at_Γ_eV": {"r²SCAN+rVV10": 3.19, "PBE0-D3(BJ)": 5.05}}, "products": {"distances_Å": {"M–X": 2.96, "M–Y": 1.5, "Y–H": 3.32, "X–H": 0.98}, "Bader_charges": {"M": 2.19, "X": -1.24, "Y": -0.22, "H": 0.66}, "Y's_neighbours_Å": "Ge 1.50", "gap_at_Γ_eV": {"r²SCAN+rVV10": 3.39, "PBE0-D3(BJ)": 5.47}}, "atoms_about_M_at_the_top_Å": "Ge(M) 0.00 0.00 0.00; O 1.06 -1.01 -1.00; O -1.62 0.02 -0.73; H(Y) -0.32 1.45 0.99; O -0.02 -1.11 1.40; H(H) 0.28 1.83 0.32; O(X) 0.96 1.56 -0.76; O 2.49 0.60 1.06; O -1.97 0.50 2.27; Ge 2.71 1.52 -0.43; O -2.56 3.03 -0.13; O 0.05 4.23 -0.28; O 3.41 3.13 -0.23", "rates": {"25 °C": {"log10_prefactor_per_s": 12.9, "log10_rate_once_there_per_s": -6.6, "log10_rate_at_1_bar_per_s": -16.7, "its_range_over_the_methods": [-18.6, -15.7], "free_energy_of_reaction_eV": -0.21}, "400 °C": {"log10_prefactor_per_s": 12.5, "log10_rate_once_there_per_s": 3.8, "log10_rate_at_1_bar_per_s": -3.8, "its_range_over_the_methods": [-4.6, -3.3], "free_energy_of_reaction_eV": 0.26}, "900 °C": {"log10_prefactor_per_s": 12.2, "log10_rate_once_there_per_s": 7.3, "log10_rate_at_1_bar_per_s": 0.7, "its_range_over_the_methods": [0.2, 0.9], "free_energy_of_reaction_eV": 0.9}}}}], "run_times": ["r²SCAN+rVV10 relaxation of the film alone, in VASP, 3 runs (108 atoms): 609 to 885 s each on 16 vCPUs (AMD EPYC, Intel Xeon).", "a search for the reaction's paths with the learned potential PET-MAD and D3(BJ), 3 runs (110 atoms): 1,100 to 1,292 s each on 32 vCPUs (AMD EPYC).", "r²SCAN+rVV10 search for the saddle and its two sides, in VASP, with the learned potential PET-MAD choosing the steps, 5 runs (110 atoms): 3,500 to 10,741 s each on 16 vCPUs (AMD EPYC, Intel Xeon).", "r²SCAN+rVV10 relaxation of the products, in VASP, with the learned potential PET-MAD choosing the steps, 5 runs (110 atoms): 479 to 1,477 s each on 16 vCPUs (AMD EPYC, Intel Xeon).", "single points in r²SCAN+rVV10, then rev-vdW-DF2, then r²SCAN, then PBE0-D3(BJ), in VASP, 19 runs (2 to 110 atoms): 162 to 5,571 s each on 16 vCPUs (AMD EPYC, Intel Xeon).", "r²SCAN+rVV10 vibrations of the reacting atoms, by finite differences, in VASP, 20 runs (108 to 110 atoms): 1,359 to 4,283 s each on 16 vCPUs (AMD EPYC, Intel Xeon).", "r²SCAN+rVV10 single points with no spin, opposed spins and as a triplet, in VASP, 10 runs (110 atoms): 1,043 to 5,857 s each on 16 vCPUs (AMD EPYC, Intel Xeon).", "r²SCAN+rVV10 relaxation of the film once the gas is taken out, in VASP, with the learned potential PET-MAD choosing the steps, 5 runs (108 atoms): 344 to 777 s each on 16 vCPUs (AMD EPYC).", "r²SCAN+rVV10 relaxation and vibrations of the free gas, in VASP (2 atoms): 198 s on 16 vCPUs (AMD EPYC)."]}